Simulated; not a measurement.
{"formula": "K3Bi2ScS6", "space_group": "C2/m", "property": "relaxed structure and formation energy", "method": {"name": "r²SCAN+rVV10", "program": "dft"}, "notes": ["A learned potential took the relaxation's first steps, and DFT finished it. No distortion of lower symmetry was looked for, except any that an order of spins or orbitals brings, so the crystal may be unstable against one.", "The values with spin–orbit coupling rest on a further run, with no atom moved. All the others leave it out. In our tests on four compounds of Pb, formation energies lay 0.12 eV per atom below measured enthalpies on average without the coupling, and 0.03 below with it.", "The hull is built from a list of measured and predicted phases of these elements, in the same method. Most of those were relaxed by a learned potential and then loosely by DFT, which in a few left the potential's cell as it was.", "In our tests the cohesive energies of 22 transition metals missed by 0.4 eV per atom on average, and a compound carries its elements' errors in proportion.", "Without spin–orbit coupling, which lowers free atoms of Tl, Pb, Bi and Po, the cohesive energy is too high.", "A label such as K1 counts that element's sites, in the structure's order.", "Our list of phases has no other structure of this formula, so none was compared.", "Without spin–orbit coupling, the gap in r²SCAN+rVV10 of a compound of Pb, Bi or Po can be far wider than the real one, as it is in PbTe and Bi₂Te₃.", "With spin–orbit coupling a gap in r²SCAN+rVV10 is usually too narrow, so it needn't be nearer the real one than the gap without."], "values": {"formation_energy_eV_per_atom": -1.315, "energy_above_hull_meV_per_atom": 5, "cohesive_energy_eV_per_atom": 3.86, "band_gap_eV": 2.28, "gap_is_direct": false, "least_direct_gap_eV": 2.32, "density_g_per_cm3": 4.2, "volume_Å3_per_atom": 25.44, "magnetic_order": "none", "formation_energy_with_spin_orbit_eV_per_atom": -1.255, "band_gap_with_spin_orbit_eV": 1.72, "least_direct_gap_with_spin_orbit_eV": 1.76, "dimensions_of_bonding": 3, "is_polar": false, "nearest_neighbours_Å": {"Sc–S": 2.64, "Bi–S": 2.82, "K–S": 3.11}, "neighbours": {"K1": "6 S (4 at 3.11 and 2 at 3.26 Å) [KS₆ octahedron, angles 75 to 105°]", "K2": "6 S (2 at 3.11, 2 at 3.14 and 2 at 3.22 Å) [KS₆ octahedron, angles 74 to 103°]", "Bi": "6 S (4 at 2.82 and 2 at 2.83 Å) [BiS₆ octahedron, angles 81 to 95°]", "Sc": "6 S (4 at 2.64 and 2 at 2.65 Å) [ScS₆ octahedron]", "S1": "1 Sc at 2.65 Å, 2 Bi at 2.82 Å and 3 K (2 at 3.14 and 1 at 3.26 Å)", "S2": "1 Sc at 2.64 Å, 2 Bi at 2.82 and 2.83 Å and 3 K (2 at 3.11 and 1 at 3.22 Å)"}, "shortest_distances_of_other_pairs_Å": {"K–K": 3.96}, "lowest_mixture_of_other_formulas": [{"formula": "KBiS2", "space_group": "R-3m", "share_of_atoms": 0.667, "formation_energy_eV_per_atom": -0.952, "structure_is_from": "the Materials Project"}, {"formula": "KScS2", "space_group": "R-3m", "share_of_atoms": 0.333, "formation_energy_eV_per_atom": -2.056}], "energy_above_that_mixture_meV_per_atom": 5}, "structure": {"cell": {"a": 6.972, "b": 12.075, "c": 7.618, "beta": 107.81}, "sites": [["K", "2a", 0, 0, 0], ["K", "4g", 0, 0.328, 0], ["Bi", "4h", 0, 0.166, 0.5], ["Sc", "2d", 0, 0.5, 0.5], ["S", "4i", 0.2563, 0, 0.7065], ["S", "8j", 0.2248, 0.3435, 0.7049]], "relaxed_in": "r²SCAN+rVV10", "before_relaxation": {"source": "a calculated one from the Alexandria database", "space_group": "C2/m", "cell": {"a": 7.043, "b": 12.201, "c": 7.724, "beta": 107.75}, "sites": [["K", "2a", 0, 0, 0], ["K", "4g", 0, 0.3287, 0], ["Bi", "4h", 0, 0.1661, 0.5], ["Sc", "2d", 0, 0.5, 0.5], ["S", "4i", 0.2557, 0, 0.7033], ["S", "8j", 0.2237, 0.3438, 0.7024]]}}, "notes_on_the_results": {"notes": ["Through its 6 S, Bi shares edges with 3 Bi and 3 Sc. Through its 6 S, Sc shares edges with 6 Bi. That count leaves out K.", "The formation energy is relative to bcc K, rhombohedral Bi, hcp Sc (ferromagnetic in r²SCAN+rVV10, unlike the real metal; the moments lower that metal by about 40 meV per Sc atom) and orthorhombic S₈.", "No moments survive from a start with parallel spins.", "The band gap is indirect, from the zone-boundary point k = (0.5, 0.5, −0.5) to the zone-boundary point k = (0, 0, 0.5). The least direct gap lies at the zone-boundary point k = (0, 0, 0.5). Here k is in the reciprocal axes of the conventional cell."], "on_the_method": {"known_error": "On compounds with a large volume per atom in our tests, it missed measured formation enthalpies by 0.06 eV per atom and volumes by 1.7% on average. Its competing phases and elements may have used any of our builds. Put on one zero, their energies agreed within 0.13 meV per atom in nine of ten, but about one magnetic run in fifty ended in another state."}}, "run_times": {"relaxation_and_ground_state": ["The learned potential PET-MAD, first guess at the structure, which DFT may not use (12 atoms): 8 s on 4 vCPUs (AMD EPYC).", "r²SCAN+rVV10 single point, 2 runs (12 atoms): 13 s (3×3×3 k-mesh) and 26 s (40 k-points, spin-polarised) on 4 vCPUs (Intel Xeon).", "r²SCAN+rVV10 single point (12 atoms, 135 k-points): 15 s on 16 vCPUs (Intel Xeon).", "r²SCAN+rVV10 relaxation (12 atoms, 40 k-points, 5 steps): 12 s on 16 vCPUs (Intel Xeon).", "r²SCAN+rVV10 single point with band energies, 2 runs (12 atoms, 32 k-points): 9 s (bands at 46 k-points) and 11 s (bands at 76 k-points) on 16 vCPUs (Intel Xeon).", "r²SCAN+rVV10+SOC single point with band energies, 2 runs (12 atoms, 3×3×3 k-mesh): 12 s (bands at 11 k-points) and 13 s (with a search for the band edges over many further k-points) on 16 vCPUs (Intel Xeon).", "Together these used 22 vCPU-minutes."]}}